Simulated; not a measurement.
{"formula": "ErWO4Br", "space_group": "P-1", "property": "elastic stiffness", "method": {"name": "r²SCAN, from the stresses under strains of about 1% with the atoms relaxed, at 0 K", "program": "our DFT code", "known_error": "In our tests of r²SCAN on semiconductors and insulators without moments, the bulk modulus was typically 6% from the measured one (167 crystals), and the shear modulus 4%, mostly too high (57)."}, "notes": ["The constants are the independent ones, in Voigt's notation, with x along a and y in the plane of a and b.", "The first three moduli are a polycrystal's, as Hill's means of Reuss's and Voigt's bounds, and they give the sound speeds and the Debye temperature. The hydrostatic bulk modulus is a single crystal's, in the limit of zero pressure. The minimum conductivity is Cahill's estimate of what vibrations alone would carry in the same solid fully disordered, at high temperature, and isn't the crystal's.", "An elastically stable crystal can still have unstable vibrations.", "With 4f held in the core, any softening from those electrons' order or their response to a strain is left out. In our tests on 19 such crystals of trivalent lanthanides, eight of them elements, the bulk modulus was typically 4% from the measured one.", "The values leave out spin–orbit coupling.", "The remaining notes are on the crystal's structure and ground state.", "Er is calculated as trivalent, with its 4f electrons held in the core, so their moment and levels are left out. Its PAW file is pslibrary's, regenerated with an added f projector that was set by agreement with VASP.", "The gap in r²SCAN is usually too narrow, but the 4f levels that are left out, above all Pr's and Tb's, can really lie inside a wide gap, and make the real one narrower still.", "The ground state's values with spin–orbit coupling are our DFT code's without it, plus the changes that VASP finds in r²SCAN, since our DFT code can't add it with our PAW files that hold 4f electrons in the core."], "values": {"bulk_modulus_GPa": 61.1, "shear_modulus_GPa": 27.2, "young_modulus_GPa": 71.1, "poisson_ratio": 0.31, "elastically_stable": true, "elastic_constants_GPa": {"C11": 101, "C12": 27.5, "C13": 42.0, "C22": 137, "C23": 27.9, "C33": 123, "C44": 16.6, "C55": 27.0, "C66": 19.1, "C14": -0.1, "C15": 4.1, "C16": 4.0, "C24": 5.0, "C25": -1.6, "C26": 2.2, "C34": 3.8, "C35": 4.0, "C36": 0.8, "C45": 1.7, "C46": 2.0, "C56": 4.5}, "density_g_per_cm3": 6.7, "hydrostatic_bulk_modulus_GPa": 60.5, "bulk_modulus_bounds_GPa": [60.5, 61.7], "shear_modulus_bounds_GPa": [24.3, 30.1], "universal_anisotropy_index": 1.2, "bulk_over_shear_modulus": 2.25, "young_moduli_along_x_y_z_GPa": [83.1, 125, 102], "linear_compressibilities_along_x_y_z_per_TPa": [6.6, 5.09, 4.85], "longitudinal_sound_speed_km_per_s": 3.81, "transverse_sound_speed_km_per_s": 2.02, "mean_sound_speed_km_per_s": 2.25, "debye_temperature_K": 258, "minimum_lattice_thermal_conductivity_W_per_m_K": 0.65}, "structure": {"cell": {"a": 6.923, "b": 7.189, "c": 10.793, "alpha": 102.31, "beta": 108.38, "gamma": 95.24}, "sites": [["Er", "2i", 0.1238, 0.3349, 0.235], ["Er", "2i", 0.1688, 0.0991, 0.7316], ["W", "2i", 0.2239, 0.8169, 0.133], ["W", "2i", 0.2675, 0.584, 0.6254], ["O", "2i", 0.0906, 0.0091, 0.1858], ["O", "2i", 0.1504, 0.7372, 0.9561], ["O", "2i", 0.1515, 0.6262, 0.1983], ["O", "2i", 0.1575, 0.7782, 0.704], ["O", "2i", 0.1604, 0.5006, 0.4462], ["O", "2i", 0.2295, 0.3906, 0.697], ["O", "2i", 0.4648, 0.3476, 0.3332], ["O", "2i", 0.4937, 0.8922, 0.2034], ["Br", "2i", 0.2354, 0.9866, 0.4786], ["Br", "2i", 0.313, 0.2771, 0.0165]], "relaxed_in": "r²SCAN", "starting_structure": "a calculated one from the Materials Project"}, "ground_state": {"method": "r²SCAN", "program": "our DFT code", "energy_above_hull_meV_per_atom": 0, "magnetic_order_without_4f_moments": "none"}, "run_times": {"this_property": ["Our DFT code, r²SCAN relaxation in a fixed cell for the elastic constants, 13 runs (28 atoms, 48 k-points): from 32 s (4 steps) to 60 s (6 steps) on 16 vCPUs (AMD EPYC), summing to 9.8 min."]}}